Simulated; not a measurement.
{"formula": "Hg3AsS4Cl", "space_group": "P6_3mc", "property": "the gap and the moments in a hybrid functional", "method": {"name": "a hybrid functional, starting from the crystal as relaxed in r²SCAN", "program": "dft", "settings": {"hybrid": "r2SCANh"}, "run_in": "r²SCANh", "as_run": ["The DFT code calculated the crystal as relaxed in r²SCAN, with no atom moved, in r²SCANh, which has 10% exact exchange at every range, with the rest of exchange and correlation from r²SCAN."], "in_general": "Bands and any moments are made self-consistent in the hybrid from the ground state's magnetic order, with atoms held and without spin–orbit coupling. The less a crystal screens, the more exact exchange it needs. In our tests against 125 nonmagnetic solids' measured gaps, HSE06 was mostly nearer where PBE0 gave under 5 eV, which averaged 0.5 too wide. PBE0 was nearer above. Beyond 6.5 eV both fell short. The DFT code gives the levels and the moments, and our own scripts find the band edges among them."}, "notes": ["The DFT code calculated the crystal as relaxed in r²SCAN, with no atom moved, in r²SCANh, which has 10% exact exchange at every range, with the rest of exchange and correlation from r²SCAN."], "values": {"band_gap_by_r²SCANh_in_eV": 2.31}, "structure": {"cell": {"a": 7.511, "c": 9.263}, "sites": [["Hg", "6c", 0.4967, 0.5033, 0], ["As", "2a", 0, 0, 0.0166], ["S", "2b", "1/3", "2/3", 0.1349], ["S", "6c", 0.1487, 0.8513, 0.3853], ["Cl", "2b", "1/3", "2/3", 0.7115]], "relaxed_in": "r²SCAN", "starting_structure": "a measured one from the Crystallography Open Database"}, "notes_on_the_results": {"notes": ["Band gap (r²SCANh): 2.31 eV, indirect, from K to a point near k = (0, 0, 0.2). The least direct gap is 2.70 eV, at a point near k = (0.03, 0.03, 0). r²SCAN's own gap is 1.75 eV, and its least direct gap is 2.13 eV. Here k is in the reciprocal axes of the conventional cell."]}, "run_times": {"this_calculation": ["r²SCANh single point with band energies (18 atoms, 3×3×3 k-mesh, bands at 5 k-points): 37 s on 16 vCPUs (AMD EPYC)."]}}